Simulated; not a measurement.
{"formula": "Na3VCl6", "space_group": "C2", "property": "orbital make-up of the electronic states", "method": {"name": "r²SCAN+U+rVV10 (U = 1 eV on V), with Löwdin's projections of the states", "program": "our DFT code", "known_error": "In our tests on eleven compounds of Cr to Ni, VASP's U, which acts on other orbitals than our DFT code's, gave the d states 1 to 9 points more of the valence edge, in one made the lowest empty state another band's, and moved the d states' centre up by up to 0.4 eV and the anion's p down by up to 0.6 in the five where those were compared, while another choice of orbitals often changes a share by 10 to 60% of itself."}, "notes": ["Our DFT code projects the states on free atoms' orbitals, made orthogonal by Löwdin's method, and our own script averages over energy, so counts and shares are approximate.", "A shell's centre is the mean energy of the middle 80% of its filled states, over all its element's atoms, and its marks are the means around their 10% and 90% points. Its count includes its share of the bonds, so a formally empty shell has one too.", "Energies are from the valence-band top, and states are counted down to −17 eV. A shell may have gaps between its marks, so its centre is a mean and needn't be a level. Weight in a distant band can pull a mark far out, and the centre too.", "The U lowers the filled states of the shell that it acts on and raises the empty ones, so these figures depend on its size.", "The shares of the highest filled and the lowest empty state are means over any states that are degenerate with them. Those within 0.3 eV can differ, since a flatter band nearby can outweigh that state.", "The rest of the states lies in shells that aren't named, such as most elements' outer s, or in no orbital, as between the atoms. Most metals' empty p shells aren't projected on, so their neighbours' counts and shares take in part of that weight.", "The remaining notes are on the crystal's structure and ground state.", "In our tests on five chlorides and bromides, the gap in r²SCAN with a U was up to 1.5 eV too narrow.", "r²SCAN+U+rVV10 can choose the wrong magnetic order, or give one to a crystal that really has none."], "caution": "The crystal's structure or ground state is in some doubt; see the notes after the results.", "structure": {"cell": {"a": 6.736, "b": 11.388, "c": 6.604, "beta": 110.66}, "sites": [["Na", "2a", 0, 0, 0], ["Na", "2a", 0, 0.3279, 0], ["Na", "2b", 0, 0.8422, 0.5], ["V", "2a", 0, 0.6613, 0], ["Cl", "4c", 0.2232, 0.8103, 0.2266], ["Cl", "4c", 0.2131, 0.6633, 0.7753], ["Cl", "4c", 0.2281, 0.512, 0.2268]], "relaxed_in": "r²SCAN+U+rVV10 (U = 1 eV on V)", "starting_structure": "a calculated one, made by putting other elements into a structure from the Materials Project or the Crystallography Open Database and relaxing it with the learned potential PET-OMat"}, "values": {"filled_shells": {"V 3d": {"electrons_per_atom": 3.3, "centre_eV": -1.8, "lower_mark_eV": -4.4, "upper_mark_eV": -0.1}, "Cl 3p": {"electrons_per_atom": 5.6, "centre_eV": -2.17, "lower_mark_eV": -3.4, "upper_mark_eV": -1.1}}, "shares_within_0.3_eV_of_the_valence_band_top_percent": {"V 3d": 68, "Cl 3p": 30, "the rest": 2}, "shares_within_0.3_eV_of_the_conduction_band_bottom_percent": {"V 3d": 87, "Cl 3p": 12, "the rest": 2}, "shares_of_the_highest_filled_state_percent": {"V 3d": 64, "Cl 3p": 35, "the rest": 1}, "shares_of_the_lowest_empty_state_percent": {"V 3d": 89, "Cl 3p": 8, "the rest": 3}, "other_spins_edge_below_the_valence_band_top_eV": 0.94, "other_spins_edge_above_the_conduction_band_bottom_eV": 1.23, "top_and_bottom_have_opposite_spins": false}, "ground_state": {"method": "r²SCAN+U+rVV10", "program": "our DFT code", "energy_above_hull_meV_per_atom": 20, "magnetic_order": "ferromagnetic", "kind_of_order_is_decided_in_this_method": false}, "notes_on_the_results": {"notes": ["The remaining notes are on the crystal's structure and ground state.", "Another structure of this formula, one built by analogy in space group P-31c, lies 13 meV per atom below the crystal.", "The magnetic order is undecided, since the lowest states are too close to rank with confidence.", "The gap depends on the order: in r²SCAN+U+rVV10 and on the same k-points, another state, with opposed spins and no net moment, has a gap that is 0.16 eV wider.", "The electrons with a U may settle in several states, and this is the lowest that a search found in this cell."]}, "run_times": {"this_property": ["Our DFT code, r²SCAN+U+rVV10 single point with density of states (10 atoms, 100 k-points, 900-point k-mesh for the density of states, spin-polarised): 89 s on 16 vCPUs (Intel Xeon)."]}}